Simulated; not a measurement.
{"formula": "CuSeO4", "space_group": "P2_1/m", "property": "lattice thermal conductivity", "of": {"temperature_K": 600}, "method": {"name": "the phonons' Boltzmann equation with three-phonon, four-phonon and isotope scattering but none by spins, and wave-like tunnelling between branches, on forces from r²SCAN", "program": "The DFT code, phono3py 4.13 and FourPhonon 1.3, with our own scripts for the force constants", "known_error": "In our test of r²SCAN near 300 K on 7 crystals with such strongly damped phonons, it was typically a factor of 1.4 from the measured value, and mostly too low. None of those was a metal or a magnet, or held hydrogen."}, "notes": ["The crystal is taken as perfectly ordered, and any mixing of its elements on one kind of site, as in a solid solution, would usually lower the conductivity, and greatly if their masses differ widely.", "The conductivity is a mean over directions, for the perfect lattice as it is at 0 K, whether or not that survives to this temperature.", "The force constants were fitted to the forces in 58 randomly displaced supercells, with Born charges found by perturbation theory with PBEsol+U, on the crystal as relaxed in that, with a U of 7 eV on Cu.", "The forces are those of the antiferromagnetic state that was calculated, at 0 K. Heat that the spins carry is left out, and so is their scattering of phonons. That scattering would lower the lattice's part, above all where the spins are disordered. In our test at 300 K, MnF₂, MnO and MnTe, and NiO and Fe₂O₃ with a U, came out at 0.7 to 1.4 times their measured conductivities, but Cr₂O₃ at 3.4 times.", "The strongest bonds set the cubic forces' share, which says little of a loosely held atom.", "The carriers' medians are weighted by the heat that each mode carries, and that of the free path needn't be the product of the other two. These medians follow whichever modes still carry the heat, so more scattering can raise them.", "Branches are counted from the lowest at each wavevector.", "The phonons' mesh has 693 wavevectors, and a listed mode's share of the heat is that of all its equivalent wavevectors together. The modes nearest Γ also stand for the longer waves that the mesh misses, so their shares, and those of the lowest frequencies, depend on the mesh. The four-phonon rates are sampled at random, so the lifetime and share of a mode that is scattered mostly that way can be far off.", "Tunnelling between branches is in the conductivity, and is left out of the shares of the heat and of the medians.", "The grains' walls are taken to scatter every phonon. The values by axis within one grain have the bulk crystal's tunnelling.", "An element's sites are numbered in the order in which the structure lists them.", "The heat capacity and the diffusivity too are the vibrations' alone.", "Wavevectors q are in the reciprocal axes of the conventional cell.", "The remaining notes are on the crystal's structure and ground state.", "r²SCAN binds monovalent Cu in oxides too weakly against divalent Cu and the metal, by about 0.1 eV for each Cu atom in our test against measurement. So it makes Cu₂O unstable against CuO and Cu, though the real one is stable.", "r²SCAN can choose the wrong magnetic order, or give one to a crystal that really has none."], "caution": "Some of these results are doubtful; see the notes after them.", "structure": {"cell": {"a": 4.706, "b": 6.535, "c": 5.088, "beta": 110.8}, "sites": [["Cu", "2a", 0, 0, 0], ["Se", "2e", 0.3611, 0.25, 0.6696], ["O", "2e", 0.2841, 0.25, 0.331], ["O", "2e", 0.7467, 0.25, 0.8303], ["O", "4f", 0.2374, 0.0383, 0.7662]], "relaxed_in": "r²SCAN", "starting_structure": "a calculated one from the Materials Project"}, "values": {"conductivity_W_per_m_K": 1.8, "conductivity_by_axis_W_per_m_K": {"a": 2.4, "b": 1.6, "c": 1.3}, "principal_conductivities_W_per_m_K": [1.3, 1.6, 2.4], "isotopically_pure_conductivity_W_per_m_K": 1.8, "conductivity_in_100_nm_grains_W_per_m_K": 1.6, "conductivity_by_axis_within_one_100_nm_grain_W_per_m_K": {"a": 2.1, "b": 1.5, "c": 1.2}, "frequency_below_which_heat_is_carried_in_100_nm_grains_cm-1": {"50%": 71, "90%": 289}, "percent_of_heat_by_the_lowest_three_branches_in_100_nm_grains": 62, "lattice_thermal_diffusivity_mm2_per_s": 0.57, "isochoric_heat_capacity_MJ_per_m3_K": 3.09, "heat_carriers": {"median_free_path_nm": 4.7, "median_speed_km_per_s": 2.5, "median_lifetime_ps": 1.8, "percent_of_heat_capacity_that_carries_half_the_heat": 1.3}, "frequency_below_which_heat_is_carried_cm-1": {"50%": 65, "90%": 272}, "percent_of_heat_by_frequency_cm-1": {"0 to 50": 40, "50 to 100": 28, "100 to 150": 11, "150 to 200": 6, "200 to 250": 4, "250 to 300": 3, "300 to 350": 1, "350 to 400": 1, "400 to 450": 1, "over 450": 4}, "percent_of_heat_by_branch": {"1": 20, "2": 24, "3": 21, "4": 5, "5": 2, "6": 3, "7 to 36": 23}, "modes_that_carry_the_most_heat": [{"branch": 3, "at": "q = (1/11, 0, 0)", "equivalent_wavevectors": 2, "frequency_cm-1": 39, "speed_km_per_s": 5.6, "lifetime_ps": 11, "percent_of_heat": 3.5}, {"branch": 3, "at": "q = (1/11, 0, −1/9)", "equivalent_wavevectors": 2, "frequency_cm-1": 39, "speed_km_per_s": 5.0, "lifetime_ps": 12, "percent_of_heat": 3.5}, {"branch": 3, "at": "q = (1/11, 1/7, 0)", "equivalent_wavevectors": 4, "frequency_cm-1": 50, "speed_km_per_s": 5.0, "lifetime_ps": 4.0, "percent_of_heat": 1.9}, {"branch": 2, "at": "q = (1/11, 0, 0)", "equivalent_wavevectors": 2, "frequency_cm-1": 21, "speed_km_per_s": 3.1, "lifetime_ps": 20, "percent_of_heat": 1.9}, {"branch": 1, "at": "q = (0, 0, 1/9)", "equivalent_wavevectors": 2, "frequency_cm-1": 18, "speed_km_per_s": 3.1, "lifetime_ps": 16, "percent_of_heat": 1.7}, {"branch": 2, "at": "q = (0, 1/7, 1/9)", "equivalent_wavevectors": 4, "frequency_cm-1": 32, "speed_km_per_s": 3.0, "lifetime_ps": 9.9, "percent_of_heat": 1.7}, {"branch": 2, "at": "q = (0, 1/7, 0)", "equivalent_wavevectors": 2, "frequency_cm-1": 25, "speed_km_per_s": 3.4, "lifetime_ps": 12, "percent_of_heat": 1.5}, {"branch": 2, "at": "q = (1/11, 1/7, −1/9)", "equivalent_wavevectors": 4, "frequency_cm-1": 28, "speed_km_per_s": 2.6, "lifetime_ps": 9.8, "percent_of_heat": 1.3}], "heat_capacity_weighted_anharmonic_linewidth_percent_of_frequency": 6.3, "cubic_forces_at_classical_thermal_displacements_percent_of_harmonic": 23, "four_phonon_percent_of_heat_carrying_phonons_scattering": 25, "tunnelling_percent_of_conductivity": 23}, "ground_state": {"method": "r²SCAN", "program": "dft", "energy_above_hull_meV_per_atom": 13, "magnetic_order": "antiferromagnetic"}, "notes_on_the_results": {"notes": ["The direction of the lowest principal value lies 6° from the normal to a and b.", "The conductivity would be 34% higher without four-phonon scattering, and unchanged in the relaxation-time approximation.", "Our own correction for the longest sound waves, which phono3py's mesh samples poorly, gives 9% of the conductivity.", "Tunnelling isn't calculated again for the mean values without four-phonon scattering, with one isotope of each element and in grains, but is held at 0.41 W/(m K).", "By the fitted force constants, the lowest optical mode at Γ is 83 cm⁻¹, with 83% of its kinetic energy on Cu and 12% on O; and the lowest mode of the waves that double the cell, at q = (0, 1/2, 0), is 54 cm⁻¹, with 35% of its kinetic energy on Cu, 34% on Se and 31% on O (12% on O3 and 10% on O1).", "At 600 K its phonons are strongly damped. Heat then also shifts their frequencies, which is left out, and can change the value by a third or more.", "A separate calculation of its harmonic spectrum, by frozen waves, found no imaginary mode at its own wavevectors.", "The remaining notes are on the crystal's structure and ground state.", "The crystal's relaxation began in space group Cmcm with 12 atoms in the primitive cell, and didn't keep that symmetry.", "The crystal lies 13 meV per atom above another structure of this formula, one from the Materials Project in space group Pnma.", "Without a U, the gap in r²SCAN of a compound with moments on an open d shell can be several times too narrow."]}, "run_times": {"this_property": ["Drawing of randomly displaced supercells: 2 s on 4 vCPUs (AMD EPYC).", "r²SCAN single point, 62 runs (spin-polarised): from 27 s (72 atoms, 2×2×2 k-mesh) to 2.8 min (120 atoms, 2×2×2 k-mesh) on 16 vCPUs, summing to 68 min.", "PBEsol+U single point, 4 runs (24 atoms, spin-polarised): from 11 s (16 k-points, light settings) to 14 s (30 k-points) on 4 vCPUs (AMD EPYC), summing to 49 s.", "PBEsol+U single point (24 atoms, 140 k-points, spin-polarised): 15 s on 16 vCPUs (AMD EPYC).", "PBEsol+U search for the lowest filling of the orbitals, 2 runs (24 atoms, 12 k-points, spin-polarised, light settings): 8 to 43 s each on 4 vCPUs (AMD EPYC).", "PBEsol+U relaxation (24 atoms, 30 k-points, spin-polarised, 6 steps): 15 s on 16 vCPUs (AMD EPYC).", "PBEsol+U single point with band energies, 3 runs (24 atoms, 140 k-points, spin-polarised): from 15 s (bands at 10 k-points) to 28 s (bands at 95 k-points) on 16 vCPUs (AMD EPYC), summing to 62 s.", "PBEsol+U DFPT permittivity and Born charges with their ground state (24 atoms, 60 k-points, 240-point k-mesh for the field's response in a reduced basis, spin-polarised): 9.4 min on 16 vCPUs (AMD EPYC).", "phono3py and FourPhonon, phonon Boltzmann transport with three-phonon scattering and randomly sampled four-phonon processes, after a fit of force constants to given forces (12 atoms, 693 three-phonon q-points): 5.0 min on 16 vCPUs (Intel Xeon).", "Together these used 22 vCPU-hours."]}}